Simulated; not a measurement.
{"formula": "CoAl", "space_group": "Pm-3m", "property": "relaxed structure and ground state", "method": {"name": "optB88-vdW", "program": "VASP 6.6.1", "in_general": "The crystal is relaxed with density functional theory in VASP, a plane-wave PAW code, using optB88-vdW, a nonlocal van der Waals functional, with spin. DFT starts from a learned potential's guess (PET-MAD or PET-OMat) where that lies near the starting structure, and from the starting structure too where the guess goes far. A few collinear magnetic orders are tried wherever a moment survives, and the relaxation keeps the starting symmetry unless such an order lowers it. All this is at 0 K, for perfectly ordered crystals, without zero-point energy, spin–orbit coupling or a Hubbard U. VASP gives the energies, forces and stresses, and our own optimiser moves the atoms and the cell, with the stress corrected for the finite cutoff."}, "structure": {"cell": {"a": 2.845}, "sites": [["Co", "1a", 0, 0, 0], ["Al", "1b", 0.5, 0.5, 0.5]], "relaxed_in": "optB88-vdW", "starting_structure": "a calculated one from the Open Quantum Materials Database", "before_relaxation": {"space_group": "Pm-3m", "cell": {"a": 2.82}, "sites": [["Co", "1a", 0, 0, 0], ["Al", "1b", 0.5, 0.5, 0.5]]}}, "values": {"volume_Å3_per_atom": 11.51, "density_g_per_cm3": 6.2, "formation_energy_eV_per_atom": -0.612, "band_gap_eV": 0.0, "magnetic_order": "none"}, "notes_on_the_results": {"notes": ["Relaxed CoAl: space group Pm-3m, 2 atoms in the primitive cell, 11.51 Å³ per atom, 6.20 g/cm³", "Neighbours: Co has 8 Al at 2.46 Å and 6 Co at 2.85 Å. Al has 8 Co at 2.46 Å and 6 Al at 2.85 Å.", "Formation energy: −0.612 eV per atom, from ferromagnetic hcp Co (space group P6_3/mmc) and fcc Al (space group Fm-3m).", "Magnetism: no moments. No lower state came from starting with parallel or opposed spins. The first, coarse run had moments, which died in the relaxation.", "Band gap (optB88-vdW): none, so it is a metal. The density of states at the Fermi level, averaged over about 0.1 eV, is 0.38 per eV per atom."]}, "run_times": {"this_calculation": ["VASP, optB88-vdW single point, 9 runs (light settings): from 7 s (2 atoms, 13×13×13 k-mesh) to 48 s (4 atoms, 1,024 k-points, spin-polarised) on 16 vCPUs, summing to 3.2 min.", "The learned potential PET-OMat, finite-difference Hessian to precondition DFT's relaxation, 3 runs (2 atoms): 8 to 11 s each on 4 vCPUs (AMD EPYC), summing to 30 s.", "VASP, optB88-vdW relaxation, 3 runs (2 atoms): from 34 s (2,048 k-points, spin-polarised, 2 steps) to 39 s (4,394 k-points, 3 steps) on 16 vCPUs, summing to 1.9 min.", "VASP, optB88-vdW single point with band energies (2 atoms, 2,048 k-points, bands at 176 k-points): 20 s on 16 vCPUs (Intel Xeon).", "Together these used 88 vCPU-minutes."]}}